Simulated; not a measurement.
{"formula": "Ba2Pt4Ge3Sb", "space_group": "P-4m2", "property": "optical response and colour of a metal", "method": {"name": "r²SCAN", "program": "dft", "known_error": "In our tests on 21 metals, its reflectance near 633 nm missed the measured one by 4 percentage points in the median, but by 19 to 28 in copper, TiN and AuAl₂, and in an earlier test by 38 in VN."}, "notes": ["The spectrum is that of independent particles, without local fields or spin–orbit coupling. The free electrons' damping isn't calculated, but taken as 0.1 eV. The transitions between bands are smeared by 0.1 eV, and their lifetimes, which would smooth peaks and dips, are left out.", "A reflectance is a flat surface's at normal incidence, and the colour is that of its mirror reflection in daylight. They and ε are means over polarisations. The film is free-standing and has that mean ε, and the sunlight is AM1.5G. The sphere is far smaller than the wavelength, and a value for a range is a mean over photon energy. The dip is the lowest clear local minimum from 390 to 750 nm, and its place is only rough.", "The lowest plasmon is taken as the first energy at which ε₁ rises through zero with an ε₂ under 2, or under 5 if that zero is sharp. The strongest peak of energy loss can lie far higher. Over 8 eV ε₁ often grazes zero, so the plasmon can be many eV wide, and another zero could have counted. Its energy hasn't been tested against measurement."], "values": {"unscreened_plasma_energy_of_free_electrons_eV": 4.11, "least_unscreened_plasma_energy_over_polarisations_eV": 2.26, "polarisation_of_plasmon_and_onset": "across c", "lowest_plasmon_eV": 12.53, "interband_onset_eV": null, "reflectance_percent": {"450 nm": 43, "550 nm": 59, "633 nm": 58, "650 nm": 57}, "permittivity_at_633_nm": {"ε1": -4.8, "ε2": 20}, "dip_in_reflectance": {"wavelength_nm": 660, "reflectance_percent": 56}, "interband_ε2": {"0.5 eV": 56, "0.75 eV": 30, "1 eV": 32, "1.25 eV": 27, "1.5 eV": 24, "2 eV": 19, "3 eV": 7.6, "5 eV": 7.7}, "plasmonic_quality_−ε1/ε2_at_633_nm": 0.24, "colour_CIELAB": {"L*": 80, "a*": -4, "b*": 14, "C*": 15}, "sunlight_absorbed_by_an_opaque_piece_percent": 42, "daylight_through_a_10_nm_film_percent": 31, "width_of_hyperbolic_range_eV": 0.0, "absorption_of_a_small_sphere_in_water_um2_per_um3": {"400 to 700 nm": 25, "700 to 1350 nm": 5.5}, "mean_interband_ε2_from_800_to_2500_nm": 31}, "structure": {"cell": {"a": 4.64, "c": 10.106}, "sites": [["Ba", "2g", 0, 0.5, 0.2476], ["Pt", "1a", 0, 0, 0], ["Pt", "1b", 0.5, 0.5, 0], ["Pt", "2g", 0, 0.5, 0.6297], ["Ge", "1c", 0.5, 0.5, 0.5], ["Ge", "2g", 0, 0.5, 0.8871], ["Sb", "1d", 0, 0, 0.5]], "relaxed_in": "r²SCAN", "starting_structure": "a calculated one from the Alexandria database"}, "ground_state": {"method": "r²SCAN", "program": "dft", "energy_above_hull_meV_per_atom": 52, "magnetic_order": "none"}, "notes_on_the_results": {"notes": ["The free electrons' plasma energy is 4.11 eV (4.8 across c and 2.3 along c). The plasmon is given for light polarised across c, where the crystal conducts best. That polarisation's ε₁ first rises through zero at 2.96 eV, but with an ε₂ of 8.8 that is too damped to count as a plasmon. The lowest zero that is sharp, or has little loss, is the plasmon at 12.53 eV.", "Up to 8 eV, the mean ε₂ of the transitions between bands has a local peak of 8.8 at 5.9 eV. For light polarised across c, the ε₂ of the transitions between bands is already over 1 at 0.3 eV, the lowest energy that is looked at, so no onset is given. A clear window, in which it stays under 1 just above the plasmon, is looked for only where the plasmon lies under 5 eV.", "At 633 nm, depending on the polarisation, it reflects 55% across c and 64% along c, a contrast of 9 points.", "Between 0.5 and 5 eV, a small sphere of it in water absorbs with its most prominent peak at 2.80 eV, where its cross-section for each volume is 39 μm² per μm³ and ε is −1.6 + 5.4i for the polarisation that absorbs most. The sphere's plasmon needs ε₁ near −3.5 and a small ε₂.", "From 0.43 eV to 1.82 eV, ε₁ is negative for one polarisation and positive for another, and that is the widest of several such stretches. But to count as hyperbolic it has to be larger in size than ε₂ in both, and no such range is 0.05 eV wide. Within that stretch it comes nearest at 0.76 eV, where ε is −30 + 39i across c and 18 + 22i along c."]}, "run_times": {"this_property": ["r²SCAN single point with independent-particle optics (10 atoms, 294 k-points, 147-point k-mesh for the optics, 170 bands, k·p interpolation between the k-points): 1.9 min on 4 vCPUs (AMD EPYC)."]}}